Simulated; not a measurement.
{"property": "XPS core-level shifts at a defect", "host": "silicon", "formula": "Si", "space_group": "Fd-3m", "defect": "S on a site of Si", "symbol": "S_Si(+2)", "charge": 2, "series": ["Core-level shifts of S in silicon"], "method": "Every value is calculated by DFT, and not measured, in the plane-wave PAW program VASP 6.6.1. The cell has 216 sites, on a lattice from r²SCAN in our DFT code, with one mean-value k-point, a cutoff of 320 eV and the PAW files S_GW and Si_GW. The start is the lowest state of this charge in an earlier search of many sites, shapes and spins, in r²SCAN and HSE06. Its relaxation is in the meta-GGA r²SCAN, as a closed shell. That state's bonds, charges and core levels are used to choose at most three atoms, within 5.5 Å of the defect. On that structure, r²SCAN, the screened hybrid HSE06 and the GGA PBEsol give each one's binding energy as the difference of two total energies (ΔSCF), without and with a whole core hole. Its electron leaves the cell, the valence electrons relax, and the atoms and the other core electrons are held. The hole has no spin, and there is no spin–orbit coupling. Such an energy holds a constant of the PAW file, so only its shift is given, from a reference in the same supercell. Our own code aligns each cell with the perfect one by its far atoms' core levels, and takes out the potential of a charged defect's images, as Kumagai and Oba's point charges (Phys. Rev. B 89, 195205) in the crystal's calculated static permittivity. The warm-ups start from neutral atoms' density, which in a charged cell draws a harmless warning from VASP's mixer (BRMIX).", "definitions": "A positive shift is to a higher binding energy. It's that between two peaks of one sample, with one Fermi level, in the limit of few defects. A defect that moves the Fermi level also moves all the peaks together, which isn't counted. A charged defect's own potential is counted, with no screening by free carriers or by a nearby defect of the other sign. The initial-state part is from the Kohn–Sham core level in the ground state, and the screening part is the rest, which is negative where the electrons screen the hole better than at the reference. The final state is the one that an SCF with a closed shell reached, and there are no satellites, widths or intensities. Few atoms lie beside a dilute defect, so a shift doesn't show that its peak could be seen. A small v is a vacancy.", "lab_check": "This method missed its lab check, whose mark was a mean miss of 25%. On 36 shifts of a host's atom with one or two known bonds changed, r²SCAN's mean miss was 0.63 eV, or 56% of the measured shifts' mean size (59% in HSE06 and 52% in PBEsol). Of the 34 that were measured at 0.3 eV or more, it gave 33 the right sign and 1 almost no shift, but it gave the smaller shift of Si–H in silicon the wrong sign. All are lines of O, C, Si, Ge or As, so no metal's line was checked, and none was measured at a lone defect in a bulk crystal. They are of the same bond at a surface, at an interface or in a film, where its strain, screening and charge differ. Our shift was too large in 13 of the 14 where our defect was charged (mostly O–H), and too small in 15 of the 22 where it was neutral. On 6 shifts between two forms of a guest, mostly in heavily doped or implanted samples, r²SCAN's mean miss was 2.55 eV (89%), with every sign right. Most of that miss is from two shifts in SiO₂ between forms of opposite charge, which it made about 2.5 times too large.", "known_error": "In our tests in r²SCAN, a cell about twice as large moved 35 shifts at 16 charged defects by a mean 0.02 eV (1.5% of their mean size) and at most 0.08, and 12 shifts at 6 neutral ones by a mean 0.04 eV (6%) and at most 0.15, at a deep defect in silicon. A cutoff of 600 eV with harder PAW files for the light elements moved 20 shifts by a mean 0.01 eV (0.7%). Like atoms' core levels in the perfect cells differ by up to 0.04 eV, and mostly by under 0.01, so a shift of under 0.1 eV means little. Searching 61 defects again, with three times the random moves, found a lower state at 7 of their 183 stable charges (4%).", "notes": ["With one k-point, atoms that should be alike beside a deep defect in silicon can differ in their places and shifts, and the most shifted of them is the one given. ", "In our tests on a few gas molecules, the frozen core of this PAW file for S made S 2p shifts about 6% larger than all-electron ΔSCF's in PySCF.", "In our tests on a few gas molecules, the frozen core of this PAW file for Si made Si 2p shifts about 10% larger than all-electron ΔSCF's in PySCF with bonds to F or Cl, and about 20% with bonds to O."], "lines": [{"line": "S 2p", "atom": "S1", "which": "the defect's own S", "neighbours_in_r²SCAN": "4 Si at 2.43 Å", "against": "the line of S_Si(0) in the same crystal", "note": "With the hole the lowest empty level lies only 0.18 eV in r²SCAN and 0.03 eV in PBEsol above the highest filled one, at this k-point, and the far atoms feel only part of the charge that they do of a hole in the perfect crystal (66% in r²SCAN and 51% in PBEsol). So some charge may have fallen towards that hole, or another final state may lie close by, and this shift is less sure. With the hole in the reference the far atoms feel only part of the charge that they do of a hole in the perfect crystal (66% in r²SCAN, 72% in HSE06 and 73% in PBEsol). So some charge may have fallen towards that hole, or another final state may lie close by, and this shift is less sure.", "shift_eV": {"r²SCAN": 1.43, "HSE06": 1.5, "PBEsol": 1.26}, "agreement_between_methods": "The three methods agree on the sign. They span 0.24 eV, or 17% of their mean size.", "parts_in_r²SCAN_eV": {"initial_state": 1.31, "screening": 0.12}, "alignment_and_images_included_in_r²SCAN_eV": 0.41, "reference_sites_in_r²SCAN": [{"neighbours": "4 Si at 2.39 to 2.49 Å"}]}, {"line": "Si 2p", "atom": "Si3", "which": "the Si whose bonds the defect changes most, or one of several such, which is on or near a site of its own, 2.4 Å from the nearest part of the defect", "neighbours_in_r²SCAN": "3 Si at 2.36 Å and 1 S at 2.43 Å", "against": "the line of Si in the perfect crystal", "no_value": {"r²SCAN": "With the core hole, the far atoms feel about half of the usual charge or less, by a rough test of ours. So unless a filled defect level is only polarised, the valence band may have given the defect much of an electron, leaving a hole spread over the cell, whose energy this cell can't give."}}], "structure_in_r²SCAN": {"shape": "One S lies on a 4-fold site of Si, with 4 Si at 2.43 Å.", "largest_force_eV_per_Å": 0.01, "triplet_above_the_closed_shell_at_this_structure_and_k_point_eV": 0.68, "nearest_and_most_shifted_atoms": {"columns": "atom, x, y and z (Å from the defect's middle), and initial-state shift (eV; S 2p and Si 2p) from its own site in the perfect crystal, or for one of the defect's own atoms from its reference", "rows": ["S1 0.000 0.000 0.000 +1.31", "Si2 -1.400 -1.401 1.401 +1.59", "Si3 1.407 -1.396 -1.406 +1.61", "Si4 1.407 1.407 1.396 +1.61", "Si5 -1.397 1.407 -1.407 +1.61", "Si6 -2.722 0.037 2.722 +0.64", "Si7 -2.722 -2.722 -0.037 +0.64", "Si8 0.037 -2.723 2.723 +0.64", "Si9 -0.031 -2.721 -2.728 +0.64", "Si10 -0.031 2.728 2.721 +0.64", "Si11 2.728 -0.031 2.721 +0.64", "Si12 2.728 -2.721 0.031 +0.64", "Si13 -2.721 2.728 0.031 +0.64", "Si14 -2.721 -0.031 -2.728 +0.64", "Si15 2.730 0.041 -2.730 +0.64", "Si16 2.730 2.730 -0.041 +0.64", "Si17 0.041 2.730 -2.730 +0.64"]}, "references": {"S_Si(0)": "One S lies on a 4-fold site of Si, with 4 Si at 2.39 to 2.49 Å."}, "primitive_cell_Å": ["0.0000 2.7221 -2.7221", "-2.7221 -2.7221 0.0000", "0.0000 2.7221 2.7221"], "supercell_matrix": [[-3, -6, -3], [-3, 0, 3], [-3, 0, -3]], "nearest_image_Å": 16.3}, "run_times": ["r²SCAN relaxation in VASP, with core levels and a triplet's single point, 2 runs (216 atoms): 613 to 898 s each on 16 vCPUs (AMD EPYC).", "r²SCAN relaxation of the perfect cell in VASP, with core levels and Bader charges (216 atoms): 466 s on 16 vCPUs (AMD EPYC).", "r²SCAN single point in VASP, and its Bader charges in critic2 (216 atoms): 447 s on 16 vCPUs (Intel Xeon).", "r²SCAN single points without a core hole and with each, in VASP, from a semilocal warm-up, 3 runs (216 atoms): 488 to 1,448 s each on 16 vCPUs (AMD EPYC, Intel Xeon).", "HSE06 single point without a core hole, in VASP, from a semilocal warm-up, 3 runs (216 atoms): 1,130 to 1,251 s each on 16 vCPUs (AMD EPYC).", "HSE06 single point with a core hole, in VASP, from a semilocal warm-up, 3 runs (216 atoms): 796 to 1,124 s each on 16 vCPUs (AMD EPYC).", "PBEsol single points without a core hole and with each, in VASP, from a semilocal warm-up, 3 runs (216 atoms): 215 to 409 s each on 16 vCPUs (AMD EPYC, Intel Xeon).", "PBEsol single point without a core hole, in VASP, from a semilocal warm-up (216 atoms): 156 s on 16 vCPUs (AMD EPYC)."]}